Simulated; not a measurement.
{"formula": "CaLaNi2", "space_group": "R3m", "property": "one free layer's structure and bands, and the energy to peel it off the crystal", "method": {"name": "r²SCAN+rVV10", "program": "dft", "known_error": "Layers with moments or a Hubbard U are all but untested against measurement, and in our tests of r²SCAN+rVV10 on others its exfoliation energies lay within the wide scatter of measurements for three crystals and 35% under the one measurement for a fourth, and of gapless layers only graphene has been compared, whose work function it put 0.3 eV too low."}, "notes": ["The layer is polar, so its work functions are for its lower face and then its upper one, by the heights in its structure.", "The layer's values leave out spin–orbit coupling.", "The free layer keeps the order of spins that it has within the crystal, though the crystal as a whole is antiferromagnetic, and no other was tried.", "r²SCAN can give a metal moments that the real one lacks, so the layer's may be false, and so may the bands that it has with them.", "The layer was relaxed with about 14 Å of vacuum between its images, keeping its symmetry, and wasn't tested for distortions or unstable vibrations. Its cell is converged to about 0.3% by its stress, with any steps made between relaxations in fixed cells.", "The space group and the ground state are the bulk crystal's, as are the sizes of the errors in the later notes, though their warnings about the method hold for the layer too."], "caution": "Some of these results are doubtful; see the notes after them.", "values": {"exfoliation_energy_meV_per_Å2": 64.7, "exfoliation_energy_meV_per_atom": 226, "layer_band_gap_eV": 0.0, "layer_states_at_fermi_level_per_eV_per_atom": 0.88, "layer_work_function_eV": [3.03, 2.99], "layer_step_in_vacuum_level_eV": 0.03, "layer_magnetic_order": "ferromagnetic", "layer_net_moment_μB_per_formula_unit": 0.89, "layer_thickness_between_outermost_nuclei_Å": 3.58, "layer_strain_when_freed_percent": 0.8, "layer_spacing_in_the_crystal_Å": 7.28, "shortest_contact_between_layers_Å": 4.26}, "structure": {"free_layer": {"layer_group_in_its_standard_setting": "p6mm", "cell": {"a": 4.054, "b": 4.054, "gamma": 120.0}, "columns": ["element", "x", "y", "height_Å", "moment_within_its_sphere_μB"], "atoms": [["Ca", 0.0, 0.0, 1.789, -0.02], ["La", 0.0, 0.0, -1.789, -0.04], ["Ni", 0.3333, 0.6667, -0.07, -0.17], ["Ni", 0.6667, 0.3333, -0.07, -0.17]], "relaxed_in": "r²SCAN+rVV10"}, "bulk_crystal": {"cell": {"a": 4.02, "c": 21.849}, "sites": [["Ca", "3a", 0, 0, 0], ["La", "3a", 0, 0, 0.1699], ["Ni", "3a", 0, 0, 0.4218], ["Ni", "3a", 0, 0, 0.7554]], "relaxed_in": "r²SCAN+rVV10", "starting_structure": "a calculated one from the Alexandria database"}}, "ground_state": {"method": "r²SCAN+rVV10", "program": "dft", "energy_above_hull_meV_per_atom": 53, "magnetic_order": "antiferromagnetic", "kind_of_order_is_decided_in_this_method": false}, "notes_on_the_results": {"notes": ["Those differ slightly, which adds to the error of any difference between the runs, and can by itself fail a check.", "The shortest contact between the crystal's layers is Ca–La, which may be partly a chemical bond, unlike those in the van der Waals crystals of our tests.", "The remaining notes are on the crystal's structure and ground state.", "The magnetic order is undecided, since the lowest states are too close to rank with confidence. DFT often gives a metal weak moments that the real one lacks, so this one's may not be real."]}, "run_times": {"this_property": ["r²SCAN+rVV10 single point, 2 runs (8 atoms, 980 k-points, spin-polarised): 70 s to 4.0 min each on 16 vCPUs (AMD EPYC).", "r²SCAN+rVV10 single point, 2 runs (4 atoms, 196 k-points, spin-polarised, cell with vacuum): 81 to 86 s each on 4 vCPUs (AMD EPYC).", "r²SCAN+rVV10 relaxation in a fixed cell, 3 runs (4 atoms, 196 k-points, spin-polarised, cell with vacuum, 4 steps): 82 to 90 s each on 16 vCPUs (AMD EPYC), summing to 4.3 min.", "r²SCAN+rVV10 single point with band energies (4 atoms, 196 k-points, bands at 96 k-points, spin-polarised, cell with vacuum): 43 s on 16 vCPUs (AMD EPYC).", "Together these used 2.9 vCPU-hours."]}}